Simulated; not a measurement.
{"formula": "Zr3O3N2", "space_group": "Cm", "property": "spin–orbit splittings at the band edges", "method": {"name": "r²SCAN with spin–orbit coupling", "program": "dft", "known_error": "In our tests on 11 semiconductors with no atom heavier than tellurium, r²SCAN's split-off energies were typically 5% under the measured ones (in Carrier and Wei, arXiv:cond-mat/0403409), while its gaps are usually too narrow, and its spin splittings have had only one test against measurement (Sakano et al., arXiv:1205.3005)."}, "notes": ["The bands, and so the gap, were made self-consistent with spin–orbit coupling, with no atom moved.", "Coordinates of k are in the reciprocal axes of the conventional cell.", "The remaining notes are on the crystal's structure and ground state.", "The gap in r²SCAN is typically 20 to 30% too narrow, by our tests."], "values": {"r²SCAN_gap_without_the_coupling_eV": 3.08, "r²SCAN_gap_with_the_coupling_eV": 3.07, "valence_top_at": "near k = (0, 0.19, 0.5)", "conduction_bottom_at": "near k = (0.98, 0, 0.01)", "valence_spin_splitting_meV": 26, "conduction_spin_splitting_meV": 0, "conduction_spin_splitting_coefficient_α_eV_Å": "under 0.05"}, "structure": {"cell": {"a": 10.598, "b": 4.053, "c": 10.655, "beta": 90.39}, "sites": [["Zr", "2a", 0, 0, 0], ["Zr", "2a", 0.0025, 0, 0.3707], ["Zr", "2a", 0.0472, 0, 0.6823], ["Zr", "2a", 0.665, 0, 0.1903], ["Zr", "2a", 0.7147, 0, 0.4939], ["Zr", "2a", 0.7172, 0, 0.8711], ["O", "2a", 0.5504, 0, 0.0058], ["O", "2a", 0.6103, 0, 0.6866], ["O", "2a", 0.8093, 0, 0.0461], ["O", "2a", 0.8124, 0, 0.3188], ["O", "2a", 0.8975, 0, 0.8156], ["O", "2a", 0.9018, 0, 0.5502], ["N", "2a", 0.0934, 0, 0.1784], ["N", "2a", 0.153, 0, 0.8607], ["N", "2a", 0.1578, 0, 0.5159], ["N", "2a", 0.5596, 0, 0.3595]], "relaxed_in": "r²SCAN", "starting_structure": "a calculated one from the Materials Project"}, "ground_state": {"method": "r²SCAN", "program": "dft", "energy_above_hull_meV_per_atom": 3, "magnetic_order": "none"}, "notes_on_the_results": {"notes": ["Without the coupling, neither edge is a threefold level that lies clear of the other bands, so no split-off energy is given.", "Spins at the valence edge: the band's two branches lie 26 meV apart, with their spins along [0 0 1]. The edge is a valley away from the k-points at which time reversal makes them meet, so it has no Rashba coefficient. Of such points the band comes nearest to the edge at Γ, 133 meV lower, near which its branches part by 2αk, with α of 0.06 eV Å along [0 1 0] and next to nothing across it.", "Spins at the conduction edge: the band's two branches lie within 1 meV of each other. Near the zone-boundary point k = (1, 0, 0) they have no splitting that is linear in k, or one with a coefficient under 0.05 eV Å."]}, "run_times": {"this_property": ["r²SCAN+SOC single point with band energies (16 atoms, 48 k-points, with a search for the band edges): 4.4 min on 16 vCPUs (AMD EPYC)."]}}